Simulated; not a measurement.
{"formula": "CaRhAl", "space_group": "Pnma", "property": "relaxed structure and formation energy", "method": {"name": "r²SCAN", "program": "dft", "known_error": "On alloys and other crystals with few anions or none in our tests, it missed measured formation enthalpies by 0.05 eV per atom and volumes by 1.5% on average. Its competing phases and elements may have used any of our builds. Put on one zero, their energies agreed within 0.13 meV per atom in nine of ten, but about one magnetic run in fifty ended in another state."}, "notes": ["A learned potential took the relaxation's first steps, and DFT finished it. No distortion of lower symmetry was looked for, except any that an order of spins or orbitals brings, so the crystal may be unstable against one.", "The hull is built from a list of measured and predicted phases of these elements, in the same method. Most of those were relaxed by a learned potential and then loosely by DFT, which in a few left the potential's cell as it was.", "In our tests the cohesive energies of 22 transition metals missed by 0.4 eV per atom on average, and a compound carries its elements' errors in proportion.", "The states at the Fermi level are averaged over about 0.1 eV.", "The formation energy is relative to fcc Ca, fcc Rh and fcc Al.", "Our list of phases has no other structure of this formula, so none was compared."], "values": {"formation_energy_eV_per_atom": -0.703, "energy_above_hull_meV_per_atom": 75, "cohesive_energy_eV_per_atom": 4.41, "band_gap_eV": 0.0, "states_at_fermi_level_per_eV_per_atom": 0.48, "unenhanced_sommerfeld_coefficient_mJ_per_K2_per_mol_of_atoms": 1.13, "density_g_per_cm3": 4.86, "volume_Å3_per_atom": 19.34, "magnetic_order": "none", "dimensions_of_bonding": 3, "is_polar": false, "nearest_neighbours_Å": {"Rh–Al": 2.53, "Ca–Rh": 2.95}, "neighbours": {"Ca": "5 Rh (2 at 2.95, 1 at 3.00 and 2 at 3.09 Å), 6 Al (3 at 3.14, 1 at 3.28 and 2 at 3.30 Å) and 2 Ca at 3.46 Å", "Rh": "4 Al (1 at 2.53, 2 at 2.57 and 1 at 2.70 Å) and 5 Ca (2 at 2.95, 1 at 3.00 and 2 at 3.09 Å)", "Al": "4 Rh (1 at 2.53, 2 at 2.57 and 1 at 2.70 Å), 2 Al at 3.08 Å and 6 Ca (3 at 3.14, 1 at 3.28 and 2 at 3.30 Å) [distorted cuboctahedron]"}, "lowest_mixture_of_other_formulas": [{"formula": "RhAl", "space_group": "Pm-3m", "share_of_atoms": 0.667, "formation_energy_eV_per_atom": -1.167, "structure_is_from": "the Materials Project"}, {"formula": "Ca", "share_of_atoms": 0.333}], "energy_above_that_mixture_meV_per_atom": 75}, "structure": {"cell": {"a": 7.126, "b": 4.179, "c": 7.793}, "sites": [["Ca", "4c", 0.0213, 0.25, 0.1757], ["Rh", "4c", 0.2923, 0.25, 0.8813], ["Al", "4c", 0.1427, 0.25, 0.5633]], "relaxed_in": "r²SCAN", "before_relaxation": {"source": "a calculated one from the Alexandria database", "space_group": "Pnma", "cell": {"a": 7.159, "b": 4.212, "c": 7.819}, "sites": [["Ca", "4c", 0.0201, 0.25, 0.1763], ["Rh", "4c", 0.2926, 0.25, 0.8828], ["Al", "4c", 0.145, 0.25, 0.565]]}}, "notes_on_the_results": {"notes": ["The relaxed crystal is itself among the listed phases, one built by analogy with a form of CaRhIn.", "No lower state came from starting with parallel or opposed spins."]}, "run_times": {"relaxation_and_ground_state": ["The learned potential PET-MAD, first guess at the structure, which DFT may not use (12 atoms): 12 s on 4 vCPUs (AMD EPYC).", "r²SCAN single point, 7 runs (12 atoms): from 12 s (54 k-points, spin-polarised) to 33 s (144 k-points, spin-polarised, light settings) on 4 vCPUs (AMD EPYC), summing to 2.5 min.", "r²SCAN single point, 4 runs: from 10 s (12 atoms, 400 k-points) to 17 s (24 atoms, 72 k-points, spin-polarised, light settings) on 16 vCPUs (AMD EPYC), summing to 55 s.", "r²SCAN relaxation, 2 runs (12 atoms): 10 s (168 k-points, 5 steps) and 12 s (400 k-points, 4 steps) on 16 vCPUs (AMD EPYC).", "r²SCAN single point with band energies (12 atoms, 224 k-points, bands at 198 k-points): 13 s on 16 vCPUs (AMD EPYC).", "Together these used 35 vCPU-minutes."]}}